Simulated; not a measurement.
{"formula": "Na2BaCeCl8", "space_group": "P2/m", "property": "effective masses", "method": {"name": "r²SCAN+rVV10 without spin–orbit coupling or phonons, as the bare bands' conductivity masses, averaged over each edge's carriers at 300 K", "program": "The DFT code and BoltzTraP2 26.3.1"}, "notes": ["A carrier's mass is the harmonic mean over directions.", "The distance to the next band is the least at one k-point, among the states within 0.1 eV of the edge.", "Values are capped at 50 mₑ. A heavier mass is only rough, and the interpolation's noise can make it far too light.", "Coordinates of k are in the reciprocal axes of the conventional cell."], "caution": "Some of these results are doubtful; see the notes after them.", "values": {"electron_mass_mₑ": 17, "electron_masses_by_direction_mₑ": {"along c": 5.6, "normal to the bc plane": "over 50", "along b": "over 50"}, "electron_density_of_states_mass_mₑ": 16, "effective_density_of_conduction_states_at_300_K_per_cm3": 1.6e+21, "conduction_bottom_at": "zone-boundary point k = (0, 0, 0.5)", "distance_to_the_next_conduction_band_eV": 0.03, "hole_mass_mₑ": 1.3, "hole_masses_by_direction_mₑ": {"at 5° from a": 0.45, "at 5° from the normal to the ab plane": 7.1, "along b": "over 50"}, "hole_density_of_states_mass_mₑ": 4.0, "effective_density_of_valence_states_at_300_K_per_cm3": 2e+20, "valence_top_at": "Γ", "distance_to_the_next_valence_band_eV": 0.33}, "structure": {"cell": {"a": 6.915, "b": 9.596, "c": 4.899, "beta": 94.64}, "sites": [["Na", "2i", 0, 0.2369, 0], ["Ba", "1g", 0.5, 0, 0.5], ["Ce", "1h", 0.5, 0.5, 0.5], ["Cl", "2m", 0.2365, 0, 0.9692], ["Cl", "2n", 0.2748, 0.5, 0.9866], ["Cl", "4o", 0.2542, 0.2803, 0.4873]], "relaxed_in": "r²SCAN+rVV10", "starting_structure": "a calculated one from the Alexandria database"}, "ground_state": {"method": "r²SCAN+rVV10", "program": "dft", "energy_above_hull_meV_per_atom": 65, "magnetic_order": "none"}, "notes_on_the_results": {"notes": ["Electrons, whose edge lies at the zone-boundary point k = (0, 0, 0.5): 5.62 mₑ along c, 480 normal to the bc plane and 5300 along b, with a harmonic mean of 16.7. Their density-of-states mass, with all bands and valleys, is 15.9 mₑ. At the edge's own wavevector, the next band lies 0.11 eV higher. Among the states within 0.1 eV of the edge, that vertical distance falls to about 0.03 eV.", "Holes, whose edge lies at Γ: 0.45 mₑ at 5° from a, 7.13 at 5° from the normal to the ab plane and over 3700 along b, with a harmonic mean of 1.28. Their density-of-states mass, with all bands and valleys, is 3.99 mₑ. At the edge's own wavevector, the next band lies 0.61 eV lower. Among the states within 0.1 eV of the edge, that vertical distance falls to about 0.33 eV.", "HSE06 puts the conduction bottom at zone-boundary point k = (0.5, 0, 0), so the electrons' masses may differ from these.", "The gap of these bands, 0.54 eV, is well under HSE06's with spin–orbit coupling, 1.46, so their edges may be other states than the real ones, or have other shapes.", "The conduction band may be cerium's 4f, which r²SCAN misplaces.", "The remaining notes are on the crystal's structure and ground state.", "The crystal's relaxation moved far from the starting structure.", "At its size, the gap in r²SCAN+rVV10 is typically 20 to 40% too narrow, by our tests, and can be under half the real one."], "on_the_method": {"known_error": "We have no test on bands as narrow as its electrons', whose masses depend strongly on the functional, and whose real carriers often hop as small polarons."}}, "run_times": {"this_property": ["r²SCAN+rVV10 single point with band energies, 5 runs (12 atoms, 84 k-points): from 9 s (bands at 62 k-points) to 25 s (bands at 320 k-points) on 16 vCPUs (Intel Xeon), summing to 77 s.", "BoltzTraP2, band interpolation and Boltzmann transport (12 atoms, 10 bands, 571 irreducible k-points): 9 s on 4 vCPUs (Intel Xeon).", "Together these used 21 vCPU-minutes."]}}